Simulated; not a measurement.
{"formula": "V2O3(SeO3)2", "space_group": "P2_1/c", "property": "point defect", "of": {"defect": "F on O's site", "site": ["O", "4e", 0.0643, 0.537, 0.8412]}, "method": {"name": "r²SCAN+rVV10 supercell at one k-point, searched from several starting structures in PBEsol, corrected for its size, and set against HSE06's band edges", "program": "VASP 6.6.1, with our DFT code for the band edges and the permittivity, and pydefect 0.10.1 for the correction"}, "notes": ["Only the nearest neighbours are listed, so longer bonds may be left out. In such a compound of V, HSE06's gap may be too wide as well as too narrow, and the levels' depths err with it. The edges' error also passes into the formation energies of charged states, and of those with a shallow or localised carrier.", "The remaining notes are on the crystal's structure and ground state.", "In our tests on thirteen oxides of pentavalent V, the gap in r²SCAN was from 13% narrower than the measured one to 30% wider, and more often wider."], "caution": "Some of these results are doubtful; see the notes after them.", "values": {"host_band_gap_eV": 3.3, "stable_charges": [1, 0], "further_charges_may_be_stable": true, "transition_levels": [{"charges": "+1/0", "above_valence_band_eV": 2.6, "below_conduction_band_eV": 0.7, "kind": "electron localised at the defect"}], "formation_energy_with_fermi_level_at_valence_band_top_eV": {"+1": -1.79, "0": 0.81}, "formation_energy_with_fermi_level_in_mid_gap_eV": -0.14, "growth_for_these_energies": {"favours_the_defect": "most", "chemical_potentials_from_elements_at_0_K_eV": {"F": -2.5, "O": -1.13}, "in_equilibrium_with": ["elemental Se", "solid SeO₂ from the Materials Project", "solid VOF₂ from our own calculations"]}, "unpaired_electrons": {"+1": 0, "0": 1}, "capture_of_a_carrier": {"charge_before": 0, "captures": "hole", "zero_phonon_line_eV": 2.6, "relaxation_energy_eV": 0.7, "mean_phonon_energy_meV": 77, "huang_rhys_factor": 9.1, "classical_barrier_to_nonradiative_capture_eV": 1.29, "emission_peak_if_radiative_eV": 1.9, "emission_width_at_300_K_eV": 0.58}}, "structure": {"cell": {"a": 7.046, "b": 7.008, "c": 13.91, "beta": 101.2}, "sites": [["V", "4e", 0.0385, 0.1688, 0.4253], ["V", "4e", 0.388, 0.1286, 0.6313], ["Se", "4e", 0.0435, 0.72, 0.3581], ["Se", "4e", 0.4016, 0.6787, 0.6266], ["O", "4e", 0.0643, 0.537, 0.8412], ["O", "4e", 0.0918, 0.6967, 0.4829], ["O", "4e", 0.1708, 0.1707, 0.8932], ["O", "4e", 0.1864, 0.0618, 0.5305], ["O", "4e", 0.2023, 0.7355, 0.1656], ["O", "4e", 0.2025, 0.1924, 0.1654], ["O", "4e", 0.4672, 0.0974, 0.766], ["O", "4e", 0.4717, 0.7281, 0.4073], ["O", "4e", 0.4924, 0.1029, 0.3867]], "relaxed_in": "r²SCAN+rVV10", "starting_structure": "a calculated one from the Materials Project"}, "ground_state": {"method": "r²SCAN+rVV10", "program": "our DFT code", "energy_above_hull_meV_per_atom": 0, "magnetic_order": "none"}, "notes_on_the_results": {"notes": ["Charges from +1 to −1 were calculated, in a supercell of 104 atoms whose images lie 9.9 Å apart. There, at one mean-value k-point, away from Γ, VASP relaxed twelve defect structures with PBEsol, and then, with r²SCAN+rVV10, the best at each charge that the defect held. A relaxation stops, often at its first step in the second functional, once it is predicted to gain under 4 meV more in the first or 8 meV in the second, and that gain is counted. One that runs out of steps may have up to 50 meV left. The size correction (after Kumagai and Oba) uses a static permittivity of 5 to 26 by axis. Of three sites it is on the one that is lowest at a charge of +1, by 0.07 and 0.49 eV in PBEsol. Its other charges were started only there, and on another site its levels may differ. Of the nine sites that O has, only three were calculated.", "Aligned by the mean electrostatic potential, HSE06's valence-band top lies 0.55 eV below r²SCAN+rVV10's, and its conduction-band bottom 0.56 eV above r²SCAN+rVV10's, whose gap is 2.20 eV with the supercell's settings. Unless it is said below, a deep level stays put while those edges move, so its depth changes by that edge's shift.", "At the level (+1/0) the electron is localised on a single V (one with 1 F and 5 O neighbours). Its energy is taken from the orbital that it fills, in the distorted cell with that orbital empty, since r²SCAN would spread it out, and moves with the conduction-band bottom from r²SCAN to HSE06. It isn't known whether the defect can turn negative, since no starting structure put a second electron into the first one's distortion.", "At a charge of +1, it has 1 V at 1.83 Å, where O had 1 Se at 1.73 Å and 1 V at 1.89 Å (of which 1 Se is now 2.53 Å away). At a charge of 0 the defect has the localised electron. 73% of its orbital is on one V, with 11% on another V nearby. The first V's 5 bonds to O, of 1.60 to 2.45 Å, lengthen by between 0.00 and 0.11 Å, and its bond to F, of 1.83 Å, lengthens by 0.06 Å.", "At a charge of 0 the defect can capture a hole from the valence-band top, which frees 2.60 eV. The atoms then move, by 2.1 amu^½ Å in mass-weighted distance, and give 0.70 eV to phonons, so the emission peaks at 1.90 eV. Of that relaxation, 0.24 eV is the correction for the cell's size, mostly for the ions' polarisation beyond it. The motion and its forces are only those within the cell. By the forces that set off that motion, the phonons' mean energy is 77 meV, and so the Huang–Rhys factor is 9.1. That makes the band 0.55 eV wide at half its height in the cold, and 0.58 eV at 300 K. The two states' parabolas cross 1.3 eV up, which is the classical barrier to capture without light. Any error in HSE06's gap passes into these energies. Stiff modes rule the phonons' mean energy, so the Huang–Rhys factor is a lower bound. The hole is taken from its band's edge, though by this method it first traps itself in this crystal, by 0.55 eV, which would lower the zero-phonon line by as much. In our tests in GaN, this method's emission peaks were 0.15 to 0.9 eV too low.", "At a charge of −1 the extra electrons spread widely from each of the search's usual starting structures that settled in PBEsol, whose conduction band lies too low. So four distorted starting structures were relaxed again at a k-point where that band lies 0.06 eV higher. None gave a settled structure with those electrons localised in the gap. A DX centre isn't ruled out.", "By this method an electron also traps itself in the perfect crystal, by 0.43 eV, so no more than the rest of its depth binds it to the defect.", "F₂ and O₂ are taken as no richer than at 1000 K and 1 bar, and all else is at 0 K. With the Fermi level less than 1.79 eV above the valence-band top its energy is below zero, so it would form until it had pushed the Fermi level back.", "The remaining notes are on the crystal's structure and ground state.", "Learned potentials relaxed some other structures of this formula and put them higher, and DFT didn't calculate them, so one may still be lower."], "on_the_method": {"known_error": "Twenty donors' levels were 0.15 eV from measured ones on average, but the seven deeper than 0.1 eV were 0.4 off and the worst 1.4; formation energies were 0.5 eV off for Schottky and Frenkel pairs, nearly all in halides, and a like calculation of neutral oxygen vacancies was 0.8 eV off."}}, "run_times": {"this_property": ["Our DFT code, r²SCAN single point, 2 runs (52 atoms): 10 s (18 k-points) and 24 s (72 k-points) on 16 vCPUs (AMD EPYC).", "Our DFT code, r²SCAN single point with band energies, 3 runs (52 atoms): from 13 s (18 k-points, bands at 5 k-points) to 37 s (18 k-points, bands at 66 k-points) on 16 vCPUs (AMD EPYC), summing to 64 s.", "Our DFT code, HSE06 single point (52 atoms, 18 k-points): 4.8 min on 32 vCPUs (AMD EPYC).", "Our DFT code, r²SCAN DFPT Γ-point phonons, permittivity and Born charges with their ground state (52 atoms, 24 k-points, further k-points of its own for the field's response): 5.8 min on 16 vCPUs (AMD EPYC).", "pydefect, finite-size charge corrections, 14 runs: 3 to 5 s each on 4 vCPUs (AMD EPYC), summing to 51 s.", "Its runs, timed or not, include those on the perfect crystal, and any on an element, but not those behind its hull of competing phases."]}}